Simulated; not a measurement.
{"formula": "CeP2", "space_group": "P2_1/c", "property": "electric field gradients and quadrupole couplings", "method": {"name": "r²SCAN", "program": "dft", "known_error": "In our tests on 74 crystals, none a known magnet or with a U, 83 quadrupole couplings lay typically 10% from the measured ones, but small ones can be far off, and in four salts with nearly degenerate d orbitals Fe's Mössbauer splittings were mostly 1.6 to 3 times too large."}, "notes": ["The gradients are for atoms at rest. Vzz is the tensor's principal value of largest size. A site's number counts its element's sites in the structure's order.", "Spin–orbit coupling is left out, which can move the gradients at and beside Ce. In our tests it moved some heavy elements' by next to nothing, and Bi's in Bi₂Se₃ by over half.", "The gradients are those of the magnetic state, whose order, uneven filling of the orbitals or slight distortion can give a site a gradient or an asymmetry that the structure's symmetry forbids. Where it makes a site's atoms differ, the largest is given.", "The remaining notes are on the crystal's structure and ground state.", "r²SCAN leaves the 4f electron of trivalent Ce at the Fermi level, which can make an insulator a metal. A partly filled 4f shell has several states in r²SCAN, and a calculation can end in one that is up to 0.1 eV per atom above the lowest.", "r²SCAN can give a metal moments that are too large, or that the real one lacks, and can choose the wrong order."], "caution": "Some of these results are doubtful; see the notes after them.", "structure": {"cell": {"a": 4.082, "b": 6.567, "c": 10.144, "beta": 105.96}, "sites": [["Ce", "4e", 0.0798, 0.1837, 0.3598], ["P", "4e", 0.307, 0.6223, 0.4526], ["P", "4e", 0.4672, 0.1606, 0.6648]], "relaxed_in": "r²SCAN", "starting_structure": "a calculated one from the Materials Project"}, "values": {"sites": {"Ce": {"Vzz_1e21_V_per_m2": null}, "P1": {"Vzz_1e21_V_per_m2": -9.54, "asymmetry": 0.79, "Vzz_axis": "at 88° to its shortest bond (to P)"}, "P2": {"Vzz_1e21_V_per_m2": 9.84, "asymmetry": 0.11, "Vzz_axis": "towards a neighbouring P"}}}, "ground_state": {"method": "r²SCAN", "program": "dft", "energy_above_hull_meV_per_atom": 1, "magnetic_order": "ferromagnetic", "kind_of_order_is_decided_in_this_method": false}, "notes_on_the_results": {"notes": ["In 10²¹ V/m², Vzz comes out as −4.32 (asymmetry 0.99) at Ce. That isn't given as a value, since the f shell may be partly filled, and this calculation can't be relied on for which of its orbitals are filled.", "By Löwdin's projections, P1's p orbital along the axis of Vzz holds 1.41 electrons, and the two across it 1.04 each on average; P2's p orbital along the axis of Vzz holds 0.99 electrons, and the two across it 1.36 each on average. These counts move charge from anions to cations, so they compare only between sites with like neighbours, and to about 0.03 electron. In our tests such counts followed large changes of a gradient, but not always those of about 10%.", "Where the asymmetry is near 1, Vzz's sign and axis say little.", "The remaining notes are on the crystal's structure and ground state.", "The magnetic order is undecided, since the lowest states are too close to rank with confidence."]}, "run_times": {"this_property": ["r²SCAN single point with electric field gradients, 2 runs (12 atoms, spin-polarised): 9.4 min (320 k-points) and 12 min (720 k-points) on 16 vCPUs (AMD EPYC).", "r²SCAN single point (12 atoms, 384 k-points, spin-polarised): 8.8 min on 16 vCPUs (AMD EPYC).", "Together these used 8.0 vCPU-hours."]}}